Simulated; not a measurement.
{"material": "Pm-3m ZrRh₃(110) on Pmmn Cu₃Al(001)", "family": "joints between two conductors", "design": {"substrate": "Cu3Al", "film": "ZrRh3", "fit": 1}, "method": "One abrupt interface between two stoichiometric slabs in vacuum, at 0 K, with the film strained to the substrate. Indices are on the axes of each space group's standard setting. Each crystal was relaxed beforehand in r²SCAN+rVV10 in VASP. The learned potential PET-MAD ranked its faces and endings, and with D3 chose the arrangement, and but for magnetic metals and some other magnets set the film's thinning and inner displacements and each slab's far face, which DFT holds as they are. r²SCAN+rVV10 in our DFT code (PAW, 480 eV, dipole correction) relaxed up to 6 Å on each side of the interface, and the same atoms of each slab alone, for up to three pairs of endings. The values are those of the pair with the highest work of separation less the cost of its two cuts, which is the potential's less what the bare slabs gain in DFT.", "check_against_measurements": {"summary": "The works were compared with published values for 30 pairs. The 6 pairs of solid elements, whose values rest on estimated surface energies, were 0.27 J/m² off (root mean square), but the 24 of a metal on a carbide, nitride or boride, mostly measured as liquid drops and then raised by 28% (the median by which the solid metals' calculated surface energies exceed their liquids' measured surface tensions), were 1.3 J/m² too high on average, and their differences hardly beat predicting none (1.15 against 1.26 J/m²). The work functions of 41 faces, nearly all of elements, were 0.31 eV off, and 0.11 eV too low on average. Works between other compounds, and the distance, are unchecked. About a fifth of the library was added after this comparison: most of its magnets, ordered alloys and semimetals, every crystal of over 24 atoms, and those with Pr, Nd or a noble gas.", "properties": {"work of separation": {"bar": "missed, with an error in a change of 1.18 J/m², against a bar of 0.45 and 1.44 for predicting no change", "least_change_taken_as_resolved": "1.45 J/m²"}, "contact potential": {"bar": "missed, with an error in a change of 0.41 eV, against a bar of 0.30 and 0.82 for predicting no change", "least_change_taken_as_resolved": "0.45 eV"}}}, "warnings": ["Nothing tests how far the two crystals would react in time, or whether this interface could be grown. Other faces, endings or oxygen contents can give very different values."], "caution": "Some of these results are doubtful; see the notes after them.", "substrate": {"formula": "Cu3Al", "space_group": "Pmmn", "lattice_lengths_A": [4.175, 5.096, 4.498], "face": "(001)", "cells_in_the_ending": 1, "outer_planes_before_relaxing": "CuAl, Cu₂ at 0.8 Å, Cu₂ at 2.2 Å", "on_the_relaxed_bare_face": "each element's outermost atom lies at a depth of 0.0 Å for Al and 0.1 Å for Cu", "bare_work_function_eV": 4.5}, "film": {"formula": "ZrRh3", "space_group": "Pm-3m", "lattice_lengths_A": [3.922, 3.922, 3.922], "face": "(110)", "cells_in_the_ending": 1, "outer_planes_before_relaxing": "Rh₂, ZrRh at 1.4 Å, Rh₂ at 2.8 Å", "on_the_relaxed_bare_face": "each element's outermost atom lies at a depth of 0.0 Å for Rh and 1.2 Å for Zr", "note": "The lattice lengths are the unstrained crystal's, and the bare levels the strained film's.", "bare_work_function_eV": 4.49}, "fit": "4 cells of ZrRh₃(110) on 4 of Cu₃Al(001), with [1-11] along [110], in 85.1 Å² and 176 atoms; the film is strained by +1.4% and −3.5% in the plane and +0.6% along its normal", "values": {"work_of_separation_J_per_m2": 3.82, "shortest_distance_across_A": 2.32, "contact_potential_eV": -0.01}, "standard_errors": {"work_of_separation_J_per_m2": 0.03, "contact_potential_eV": 0.16, "shortest_distance_across_A": 0.04}, "definitions": {"work_of_separation_J_per_m2": "The energy to part the interface into two relaxed slabs, with the film still strained.", "shortest_distance_across_A": "The shortest distance between an atom of the substrate and one of the film.", "contact_potential_eV": "The film's work function less the substrate's, on the bare faces that join.", "standard_errors": "Rough allowances for tied endings, a field in a slab, charge in r²SCAN's bands or a semimetal's gap on the k-mesh. They aren't statistical, and leave out the method's own error."}, "search": ["the learned potential PET-MAD, with D3's dispersion, relaxed 32 placings of 4 pairs of endings, and has a work of separation of 4.18 J/m² for this one", "Cu₃Al ends, before relaxing and in one cell of its face, in CuAl, Cu₂ at 0.8 Å, Cu₂ at 2.2 Å", "ZrRh₃ ends, before relaxing and in one cell of its face, in Rh₂, ZrRh at 1.4 Å, Rh₂ at 2.8 Å"], "other_endings": ["in the same DFT with Cu₃Al ending in Cu₂, CuAl at 0.8 Å, CuAl at 2.3 Å, which ranks 0.05 J/m² behind: contact potential −0.32 eV and work of separation 3.75 J/m², with a bare work function of 4.81 eV for Cu₃Al and Rh–Cu nearest across (its joined cell's furthest atom, of Al, moved 1.59 Å; less sure, for a rearranged joined cell and the start of a reaction or of mixing)", "in the same DFT with Cu₃Al ending in Cu₂, CuAl at 0.8 Å, CuAl at 2.3 Å and ZrRh₃ ending in ZrRh, Rh₂ at 1.4 Å, ZrRh at 2.8 Å, which ranks 0.63 J/m² behind: contact potential −0.88 eV and work of separation 3.16 J/m², with a bare work function of 4.81 eV for Cu₃Al, a bare work function of 3.93 eV for ZrRh₃ and Rh–Cu nearest across (its joined cell's furthest atom, of Al, moved 2.32 Å; less sure, for a rearranged joined cell and the start of a reaction or of mixing)", "another pair of endings ties with the first, in this ranking or in the potential's alone, so its values could have come first"], "bonding": "shortest distance across 2.32 Å (Rh–Cu, the film's atom first); contacts within 1.17 times their covalent radii and 0.7 Å of both atoms' shortest: Rh–Cu 27.0 per nm² at 2.32–2.87 Å, Rh–Al 20.0 per nm² at 2.40–3.06 Å, Zr–Cu 2.3 per nm² at 2.94–2.97 Å", "structure": {"cell_A": [[4.175, 5.096, 0.0], [-8.35, 10.192, 0.0], [0.0, 0.0, 40.32]], "symbols": "Al Cu Cu Cu Cu Cu Cu Al Al Cu Cu Cu Cu Cu Cu Al Al Cu Cu Cu Cu Cu Cu Al Al Cu Cu Cu Cu Cu Cu Al Al Cu Cu Cu Cu Cu Cu Al Al Cu Cu Cu Cu Cu Cu Al Al Cu Cu Cu Cu Cu Cu Al Al Cu Cu Cu Cu Cu Cu Al Al Cu Cu Cu Cu Cu Cu Al Al Cu Cu Cu Cu Cu Cu Al Al Cu Cu Cu Cu Cu Cu Al Al Cu Cu Cu Cu Cu Cu Al Zr Rh Rh Rh Zr Rh Rh Rh Zr Rh Rh Rh Zr Rh Rh Rh Zr Rh Rh Rh Zr Rh Rh Rh Zr Rh Rh Rh Zr Rh Rh Rh Zr Rh Rh Rh Zr Rh Rh Rh Zr Rh Rh Rh Zr Rh Rh Rh Zr Rh Rh Rh Zr Rh Rh Rh Zr Rh Rh Rh Zr Rh Rh Rh Zr Rh Rh Rh Zr Rh Rh Rh Zr Rh Rh Rh Zr Rh Rh Rh", "substrate_atoms": 96, "positions_from_the_learned_potential_A": [[-2.09, 5.09, 7.23], [-2.09, 7.64, 7.28], [-4.17, 6.37, 7.88], [-4.17, 8.91, 7.88], [-2.09, 6.37, 9.42], [-2.09, 8.92, 9.42], [-0.0, 10.19, 10.11], [-4.18, 7.64, 10.13], [-2.09, 5.1, 11.62], [-2.09, 7.64, 11.61], [-4.18, 6.37, 12.35], [-4.18, 8.92, 12.35], [-2.09, 6.37, 13.8], [-2.09, 8.91, 13.8], [-4.16, 5.08, 14.55], [-4.17, 7.66, 14.49], [-2.12, 5.08, 16.17], [-2.09, 7.62, 16.03], [-4.17, 6.46, 16.64], [-4.17, 8.91, 16.7], [-2.09, 6.47, 18.41], [-2.09, 8.87, 18.23], [-4.2, 5.16, 18.54], [-4.37, 7.54, 19.41], [-2.09, 10.19, 7.23], [-2.09, 12.74, 7.28], [-4.17, 11.47, 7.88], [-4.17, 14.01, 7.88], [-2.09, 11.47, 9.42], [-6.26, 8.92, 9.42], [-4.18, 10.19, 10.11], [-4.18, 12.74, 10.13], [-2.09, 10.19, 11.62], [-2.09, 12.74, 11.61], [-4.18, 11.46, 12.35], [-4.18, 14.02, 12.35], [-2.09, 11.47, 13.8], [-6.26, 8.91, 13.8], [-4.17, 10.21, 14.52], [-4.17, 12.77, 14.51], [-2.08, 10.18, 16.04], [-6.27, 7.67, 16.01], [-4.2, 11.52, 16.67], [-4.16, 14.03, 16.8], [-2.05, 11.52, 18.17], [-6.19, 8.98, 18.24], [-4.04, 10.25, 18.67], [-4.05, 12.7, 18.95], [-6.26, 10.19, 7.23], [-6.26, 12.74, 7.28], [0.0, 1.28, 7.88], [0.0, 3.81, 7.88], [-6.26, 11.47, 9.42], [2.09, 3.82, 9.42], [-4.18, 15.29, 10.11], [-0.0, 2.55, 10.13], [-6.26, 10.19, 11.62], [-6.26, 12.74, 11.61], [0.0, 1.27, 12.35], [0.0, 3.83, 12.35], [-6.26, 11.47, 13.8], [2.09, 3.82, 13.8], [-8.35, 10.19, 14.54], [-0.01, 2.55, 14.53], [-6.25, 10.2, 16.05], [-6.28, 12.71, 15.93], [0.03, 1.22, 16.7], [0.01, 3.87, 16.75], [-6.32, 11.18, 19.38], [2.11, 3.31, 18.14], [3.8, 5.11, 19.16], [0.79, 4.65, 19.64], [2.09, 5.09, 7.23], [2.09, 7.64, 7.28], [0.0, 6.37, 7.88], [0.0, 8.91, 7.88], [2.09, 6.37, 9.42], [-2.09, 3.82, 9.42], [-0.0, 5.09, 10.11], [-0.0, 7.64, 10.13], [2.09, 5.1, 11.62], [2.09, 7.64, 11.61], [-0.0, 6.37, 12.35], [0.0, 8.92, 12.35], [2.09, 6.37, 13.8], [-2.09, 3.82, 13.8], [-0.02, 5.09, 14.57], [0.01, 7.62, 14.54], [2.09, 5.07, 16.06], [-2.06, 2.55, 16.05], [-0.09, 6.35, 16.84], [0.01, 8.81, 16.72], [-0.25, 2.47, 18.62], [-1.91, 4.1, 19.07], [1.93, 6.37, 18.13], [-0.03, 8.09, 19.51], [-2.59, 7.85, 33.03], [-5.2, 7.21, 33.09], [-1.8, 10.08, 31.82], [-4.42, 9.44, 31.82], [-5.2, 7.22, 30.38], [-2.59, 7.85, 30.42], [-4.41, 9.45, 29.0], [-1.81, 10.08, 29.0], [-2.59, 7.85, 27.62], [-5.2, 7.22, 27.62], [-1.81, 10.08, 26.23], [-4.42, 9.45, 26.23], [-5.19, 7.21, 24.82], [-2.59, 7.85, 24.82], [-4.4, 9.45, 23.49], [-1.8, 10.1, 23.4], [-2.58, 7.92, 21.99], [-5.18, 7.2, 22.0], [-1.8, 10.12, 20.5], [-4.51, 9.51, 20.84], [-3.63, 11.67, 33.03], [-6.24, 11.04, 33.09], [-7.02, 8.81, 31.82], [-5.46, 13.26, 31.82], [-6.24, 11.04, 30.38], [-3.63, 11.67, 30.42], [-5.46, 13.27, 29.0], [-7.03, 8.81, 29.0], [-3.64, 11.68, 27.62], [-6.24, 11.04, 27.62], [-7.03, 8.81, 26.23], [-5.46, 13.27, 26.23], [-6.24, 11.04, 24.85], [-3.63, 11.67, 24.83], [-5.46, 13.27, 23.49], [-7.02, 8.81, 23.46], [-3.62, 11.73, 22.03], [-6.24, 11.06, 22.1], [-6.98, 8.84, 20.66], [-5.56, 13.33, 20.69], [3.67, 5.3, 33.03], [1.06, 4.67, 33.09], [0.28, 2.44, 31.82], [1.84, 6.89, 31.82], [1.06, 4.67, 30.38], [3.67, 5.3, 30.42], [1.85, 6.9, 29.0], [0.28, 2.44, 29.0], [3.67, 5.31, 27.62], [1.06, 4.67, 27.62], [0.28, 2.44, 26.23], [1.84, 6.9, 26.23], [1.05, 4.68, 24.87], [3.67, 5.3, 24.86], [1.83, 6.89, 23.46], [0.27, 2.44, 23.52], [3.68, 5.26, 22.08], [1.03, 4.68, 22.13], [0.33, 2.39, 20.88], [1.89, 6.83, 20.57], [-1.54, 4.03, 33.03], [0.02, 8.49, 33.09], [-0.76, 6.26, 31.82], [-3.38, 5.62, 31.82], [0.02, 8.49, 30.38], [-1.55, 4.03, 30.42], [-3.37, 5.63, 29.0], [-0.77, 6.26, 29.0], [-1.55, 4.03, 27.62], [0.02, 8.49, 27.62], [-0.76, 6.26, 26.23], [-3.37, 5.62, 26.23], [0.01, 8.5, 24.82], [-1.56, 4.03, 24.85], [-3.37, 5.62, 23.44], [-0.78, 6.26, 23.45], [-1.56, 3.95, 22.06], [0.01, 8.46, 22.01], [-0.81, 6.15, 20.66], [-3.36, 5.63, 20.74]], "relaxed_positions_A": [[-2.09, 5.09, 7.23], [-2.09, 7.64, 7.28], [-4.17, 6.37, 7.88], [-4.17, 8.91, 7.88], [-2.09, 6.37, 9.42], [-2.09, 8.92, 9.42], [-0.0, 10.19, 10.11], [-4.18, 7.64, 10.13], [-2.09, 5.1, 11.62], [-2.09, 7.64, 11.61], [-4.18, 6.37, 12.35], [-4.18, 8.92, 12.35], [-2.09, 6.37, 13.8], [-2.09, 8.91, 13.8], [-4.15, 5.08, 14.57], [-4.17, 7.66, 14.51], [-2.13, 5.07, 16.21], [-2.1, 7.61, 16.07], [-4.18, 6.46, 16.67], [-4.17, 8.91, 16.75], [-2.06, 6.49, 18.48], [-2.05, 8.89, 18.26], [-4.12, 5.17, 18.56], [-4.47, 7.47, 19.57], [-2.09, 10.19, 7.23], [-2.09, 12.74, 7.28], [-4.17, 11.47, 7.88], [-4.17, 14.01, 7.88], [-2.09, 11.47, 9.42], [-6.26, 8.92, 9.42], [-4.18, 10.19, 10.11], [-4.18, 12.74, 10.13], [-2.09, 10.19, 11.62], [-2.09, 12.74, 11.61], [-4.18, 11.46, 12.35], [-4.18, 14.02, 12.35], [-2.09, 11.47, 13.8], [-6.26, 8.91, 13.8], [-4.18, 10.2, 14.55], [-4.17, 12.76, 14.54], [-2.08, 10.18, 16.04], [-6.27, 7.68, 16.02], [-4.21, 11.53, 16.74], [-4.16, 14.03, 16.86], [-2.05, 11.5, 18.19], [-6.2, 8.95, 18.27], [-4.03, 10.21, 18.74], [-4.04, 12.66, 19.05], [-6.26, 10.19, 7.23], [-6.26, 12.74, 7.28], [0.0, 1.28, 7.88], [0.0, 3.81, 7.88], [-6.26, 11.47, 9.42], [2.09, 3.82, 9.42], [-4.18, 15.29, 10.11], [-0.0, 2.55, 10.13], [-6.26, 10.19, 11.62], [-6.26, 12.74, 11.61], [0.0, 1.27, 12.35], [0.0, 3.83, 12.35], [-6.26, 11.47, 13.8], [2.09, 3.82, 13.8], [-8.36, 10.18, 14.56], [-0.01, 2.55, 14.54], [-6.26, 10.2, 16.07], [-6.28, 12.72, 15.94], [0.0, 1.22, 16.72], [-0.01, 3.84, 16.79], [-6.32, 11.15, 19.46], [2.15, 3.25, 18.18], [3.72, 5.13, 19.22], [0.88, 4.7, 19.65], [2.09, 5.09, 7.23], [2.09, 7.64, 7.28], [0.0, 6.37, 7.88], [0.0, 8.91, 7.88], [2.09, 6.37, 9.42], [-2.09, 3.82, 9.42], [-0.0, 5.09, 10.11], [-0.0, 7.64, 10.13], [2.09, 5.1, 11.62], [2.09, 7.64, 11.61], [0.0, 6.37, 12.35], [0.0, 8.92, 12.35], [2.09, 6.37, 13.8], [-2.09, 3.82, 13.8], [-0.02, 5.09, 14.59], [-0.0, 7.62, 14.56], [2.07, 5.07, 16.16], [-2.08, 2.55, 16.01], [-0.08, 6.33, 16.86], [0.01, 8.78, 16.77], [-0.1, 2.44, 18.67], [-1.8, 4.09, 19.2], [1.9, 6.68, 18.19], [0.0, 8.15, 19.62], [-2.58, 7.85, 33.1], [-5.19, 7.22, 33.16], [-1.8, 10.08, 31.89], [-4.42, 9.44, 31.89], [-5.2, 7.22, 30.46], [-2.58, 7.85, 30.49], [-4.41, 9.45, 29.07], [-1.81, 10.08, 29.08], [-2.59, 7.85, 27.69], [-5.2, 7.22, 27.69], [-1.8, 10.08, 26.3], [-4.41, 9.45, 26.3], [-5.19, 7.21, 24.9], [-2.58, 7.86, 24.87], [-4.38, 9.45, 23.56], [-1.8, 10.1, 23.46], [-2.57, 7.91, 22.04], [-5.18, 7.2, 22.09], [-1.78, 10.16, 20.52], [-4.52, 9.51, 20.92], [-3.63, 11.67, 33.1], [-6.24, 11.04, 33.16], [-7.02, 8.81, 31.89], [-5.46, 13.27, 31.89], [-6.24, 11.04, 30.46], [-3.63, 11.68, 30.49], [-5.45, 13.27, 29.07], [-7.02, 8.81, 29.08], [-3.63, 11.68, 27.69], [-6.24, 11.04, 27.69], [-7.02, 8.81, 26.3], [-5.46, 13.27, 26.3], [-6.23, 11.04, 24.92], [-3.62, 11.67, 24.89], [-5.45, 13.27, 23.55], [-7.02, 8.81, 23.53], [-3.61, 11.73, 22.09], [-6.24, 11.08, 22.14], [-6.97, 8.82, 20.72], [-5.58, 13.35, 20.76], [3.68, 5.3, 33.1], [1.07, 4.67, 33.16], [0.29, 2.44, 31.89], [1.85, 6.9, 31.89], [1.07, 4.67, 30.46], [3.68, 5.3, 30.49], [1.85, 6.9, 29.07], [0.28, 2.44, 29.08], [3.68, 5.31, 27.69], [1.07, 4.67, 27.69], [0.28, 2.44, 26.3], [1.85, 6.9, 26.3], [1.06, 4.67, 24.94], [3.67, 5.3, 24.91], [1.84, 6.89, 23.54], [0.26, 2.44, 23.6], [3.69, 5.26, 22.15], [1.04, 4.7, 22.19], [0.33, 2.41, 20.95], [1.9, 6.83, 20.66], [-1.54, 4.03, 33.1], [0.03, 8.49, 33.16], [-0.75, 6.26, 31.89], [-3.37, 5.62, 31.89], [0.02, 8.49, 30.46], [-1.54, 4.03, 30.49], [-3.37, 5.63, 29.07], [-0.76, 6.26, 29.08], [-1.54, 4.03, 27.69], [0.02, 8.49, 27.69], [-0.76, 6.26, 26.3], [-3.37, 5.62, 26.3], [0.01, 8.5, 24.91], [-1.56, 4.04, 24.92], [-3.36, 5.63, 23.51], [-0.78, 6.26, 23.52], [-1.56, 3.97, 22.16], [0.02, 8.45, 22.11], [-0.78, 6.15, 20.72], [-3.33, 5.58, 20.8]], "largest_force_eV_per_A": 0.028}, "notes_on_the_results": {"warnings": ["The joined cell has rearranged, moving an atom of Cu in Cu₃Al by 2.6 Å, and another search could end elsewhere."]}, "run_times": ["structure search with the learned potential PET-MAD and D3 (176 atoms): 360 s on 16 vCPUs (Intel Xeon).", "r²SCAN+rVV10 relaxation of a slab in our DFT code, 7 runs (80 to 176 atoms): 162 to 1,461 s each on 16 vCPUs (AMD EPYC, Intel Xeon).", "r²SCAN+rVV10 single point of a slab in our DFT code, 3 runs (176 atoms): 593 to 636 s each on 60 vCPUs (AMD EPYC, Intel Xeon).", "r²SCAN+rVV10 single point of a slab in our DFT code, 4 runs (80 to 96 atoms): 121 to 281 s each on 16 vCPUs (Intel Xeon)."]}